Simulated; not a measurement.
{"formula": "InAsSe3", "space_group": "C2/m", "property": "point defect", "of": {"defect": "F on Se's site", "site": ["Se", "4i", 0.3182, 0, 0.4097]}, "method": {"name": "HSE06 supercell at one k-point, with the atoms held where r²SCAN+rVV10 left them after a search in PBEsol, and corrected for its size", "program": "VASP 6.6.1, with our DFT code for the band gap and the permittivities, and pydefect 0.10.1 for the correction"}, "notes": ["Only the nearest neighbours are listed, so longer bonds may be left out.", "A shallow level's depth isn't the hybrid's own, since the model takes its mass and permittivity from the study in r²SCAN."], "caution": "Some of these results are doubtful; see the notes after them.", "structure": {"cell": {"a": 16.908, "b": 3.679, "c": 10.614, "beta": 117.26}, "sites": [["In", "4i", 0.1568, 0, 0.3894], ["As", "4i", 0.441, 0, 0.2337], ["Se", "4i", 0.1451, 0, 0.9233], ["Se", "4i", 0.3182, 0, 0.4097], ["Se", "4i", 0.4313, 0, 0.8148]], "relaxed_in": "r²SCAN+rVV10", "starting_structure": "a calculated one from the Alexandria database"}, "values": {"host_band_gap_eV": 0.88, "stable_charges": [1, 0], "transition_levels": [{"charges": "+1/0", "above_valence_band_eV": 0.83, "below_conduction_band_eV": 0.05, "kind": "shallow donor"}]}, "ground_state": {"method": "r²SCAN+rVV10", "program": "our DFT code", "energy_above_hull_meV_per_atom": 102, "magnetic_order": "none"}, "notes_on_the_results": {"notes": ["Charges from +1 to −1 were calculated, in a supercell of 50 atoms whose images lie 10.6 Å apart. There, at one mean-value k-point, away from Γ, VASP relaxed 13 defect structures with PBEsol, and then, with r²SCAN+rVV10, the best at each charge that the defect held. A relaxation stops, often at its first step in the second functional, once it is predicted to gain under 4 meV more in the first or 8 meV in the second, and that gain is counted. One that runs out of steps may have up to 50 meV left. The size correction (after Kumagai and Oba) uses a static permittivity of 5.8 to 12.4 by axis, from our DFT code's perturbation theory with r²SCAN. That functional gives this crystal a direct gap of only 0.45 eV, so the permittivity is a rough one, from a coarse k-mesh that avoids the points of high symmetry. Of three sites it is on the one that is lowest at a charge of +1, by 0.24 and 0.88 eV in PBEsol. Its other charges were started only there, and on another site its levels may differ.", "VASP then ran HSE06 on three of the defect's structures and on the perfect cell, with the atoms held. Those are the states that were stable in r²SCAN or might become so, and the hybrid hasn't tested any other charge. The valence-band top is the perfect cell's highest level, moved by r²SCAN's step from its k-point to the true top, and the gap of 0.9 eV is HSE06's by our DFT code.", "As the Fermi level rises through the gap, the defect's charge goes from +1 to 0. (+1/0) is shallow: no deeper state of its electron was found, and a hydrogen-like model with a calculated band mass of 0.29 free-electron masses binds it by roughly 0.046 eV. No negative state was found to be stable in the gap (though the crossing (+1/−1) lies only 0.13 eV inside the conduction band).", "Counting from the valence-band top, the study from r²SCAN+rVV10's energies, in the same gap, has (+1/0) shallow, about 0.046 eV from the conduction-band bottom by a hydrogen-like model.", "At a charge of +1, it has 3 In at 2.18 to 2.40 Å, where Se had 3 In at 2.64 to 2.70 Å, and lies 0.9 Å off the site.", "At a charge of −1 at least one starting structure didn't settle, or rearranged the whole cell, and is left out.", "The remaining notes are on the crystal's structure and ground state.", "In r²SCAN+rVV10, a gap as narrow as this crystal's is often half the real one, or less."], "on_the_method": {"known_error": "Twenty donors' levels were 0.13 eV from measured ones on average, but the eight deeper than 0.1 eV were 0.3 off and the worst 1.2."}}, "run_times": {"this_property": ["Our DFT code, r²SCAN single point, 2 runs (10 atoms): 11 s (36 k-points) and 21 s (144 k-points) on 4 vCPUs (AMD EPYC).", "Our DFT code, r²SCAN single point with band energies, 2 runs (10 atoms, 81 k-points): 9 s (bands at 52 k-points) and 15 s (bands at 132 k-points) on 16 vCPUs (AMD EPYC).", "Our DFT code, r²SCAN single point with band energies, 3 runs (10 atoms, 81 k-points, bands at 10 k-points): 13 to 17 s each on 4 vCPUs (AMD EPYC), summing to 44 s.", "Our DFT code, HSE06 single point with band energies (10 atoms, 81 k-points, bands at 8 k-points): 4.2 min on 16 vCPUs (AMD EPYC).", "Our DFT code, r²SCAN single point with band energies (10 atoms, 81 k-points, bands at 4 k-points): 19 s on 4 vCPUs (Intel Xeon).", "Our DFT code, r²SCAN DFPT permittivity and Born charges with their ground state (10 atoms, 36 k-points): 2.7 min on 16 vCPUs (AMD EPYC).", "Our DFT code, r²SCAN DFPT Γ-point phonons with their ground state (10 atoms, 36 k-points): 16 min on 16 vCPUs (Intel Xeon).", "pydefect, finite-size charge corrections, 14 runs: 2 to 3 s each on 4 vCPUs (AMD EPYC), summing to 39 s.", "Its runs, timed or not, include those on the perfect crystal, and the semilocal search for the defect's structures."]}}